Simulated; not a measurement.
{"material": "Pb on AlGaN₂(10-10)", "family": "contacts to nitride semiconductors", "design": {"semiconductor": "AlGaN2", "face": "(10-10)", "contact": "Pb"}, "name": "Pb on AlGaN₂(10-10)", "semiconductor": "AlGaN2", "semiconductor_face": "(10-10)", "contact": "Pb", "contact_structure": "fcc", "contact_space_group": "Fm-3m", "spin": "none, so any magnetic order is left out", "terminating_element": null, "segregated_element": null, "method": "Periodic cells of alternating semiconductor and contact, each with two interfaces and its own orientation of the contact, which takes the strain. The learned potential PET-MAD chose each cell's endings and arrangement. Our DFT code then relaxed all but the semiconductor's middle in r²SCAN (with that build's own PAW datasets, at 510 eV). That build's own runs of the bulk crystals set its energies and levels against tables of the crystals' lattices, energies of formation and HSE06 band edges. Those tables and the comparison with measurements were made beforehand, with older builds of our DFT code. A barrier joins r²SCAN's Fermi level to the bulk's HSE06 band edges through the electrostatic potential in that middle, with spin–orbit coupling in the valence edge. It is the named face's, and the interface energy is the mean of that face's and the opposite one's. The interface energy is against the bulk semiconductor and the strained contact, whose strain energy is the learned potential's, at the chemical potentials given, which are in the middle of any range that is left free, and against the pure element for any added atoms. That with no reservoir has each cell at the potentials that favour it least, of those that the two crystals allow with the difference between the two mixed elements held as given. A relaxation has settled once its forces are under 0.12 eV/Å and the next step promises under 0.03 eV, or once they are under 0.35 eV/Å and two steps have gained under 0.03 eV.", "check_against_measurements": {"summary": "This method failed its comparison with measurements on such contacts. Against published electron barriers of 13 contacts on GaN and AlN, it was 1.16 eV off (root mean square), though studies of n-type and p-type layers differ by more than that among themselves. Within one study, the difference between two contacts was 1.00 eV off, which is worse than the 0.42 eV of predicting none. AlGaN₂, BN, most compounds and interface energies are unchecked. That comparison came before the search was made to favour stoichiometric faces, and a rerun of most of its cases was still worse than predicting none. The calculated gaps of GaN and AlN are 3.15 and 5.61 eV, against a measured 3.43 (Liu et al., MRS Proceedings) and 6.02 (Physical Review B 82, 075208, 2010). So these values are this method's, and aren't known to be a real contact's.", "properties": {}}, "notes": ["this face is nonpolar, but the ordered crystal's two sides differ, so the barrier is one side's, and is rough, as the potential's slope in the semiconductor's middle is followed in a straight line to the face", "every interface is clean and at 0 K; the search lets the outer 3 to 4 Å of each crystal mix, which for a reactive metal can take up most or all of the contact, as that may be only 11 Å thick", "the search is short and can miss the lowest arrangement, and the barriers have no image lowering or band bending", "the k-mesh is shifted to leave out the zone's centre, so states at a band's very edge aren't sampled; a negative barrier means that the Fermi level lies in the band, and its size is rough", "VASP supplied the band edges' small steps from the k-mesh to the true extrema, and the spin–orbit shift", "the two mixed elements' chemical potentials differ as the energies of formation of AlN and GaN do, or as nearly as the contact allows", "in choosing the cells, any more or less N than a stoichiometric face has was priced at whichever end of the semiconductor's range of chemical potentials favours it least", "AlGaN₂ is an ordered crystal, which stands for the alloy with equal parts"], "electron_barrier_eV": 2.0, "hole_barrier_eV": 2.18, "hse06_band_gap_eV": 4.18, "interface_energy_J_per_m2": 1.78, "interface_energy_with_no_reservoir_J_per_m2": 1.78, "values_are": "means over the cells", "cells_without_a_result": 0, "barrier_standard_error_eV": 0.14, "barrier_standard_error_is": "from the 0.27 eV by which such a contact's cells usually scatter", "chemical_potentials_against_the_elements_eV": {"Al": -2.6, "Ga": -0.65, "N": -0.65, "Pb": 0.0}, "cells": [{"contact_face": "(111)", "contact_strains_percent": [2.8, -3.8], "area_angstrom2": 32.1, "formula": "Al18Ga18N36Pb15", "electron_barrier_eV": 2.0, "hole_barrier_eV": 2.18, "interface_energy_J_per_m2": 1.66, "rough_electron_barrier_at_the_opposite_face_eV": 1.68, "k_mesh": [6, 6, 1], "largest_force_eV_per_angstrom": 0.101, "relaxation_settled": true, "thickest_mixed_layer_angstrom": 0.0, "contact_atoms": 15, "contact_atoms_over_3.6_angstrom_from_the_semiconductors": 9, "structure_from_the_learned_potential": {"lattice_angstrom": [[3.145, 5.098, 0.0], [-3.145, 5.098, 0.0], [0.051, 0.702, 39.648]], "species": ["Pb", "Pb", "Pb", "Pb", "Pb", "Pb", "N", "N", "Al", "Al", "Ga", "Ga", "N", "N", "N", "N", "Al", "Al", "N", "N", "Ga", "Ga", "Al", "N", "Al", "N", "Ga", "N", "Ga", "N", "Al", "N", "Al", "N", "Ga", "N", "Ga", "N", "Al", "N", "Al", "N", "Ga", "N", "Ga", "N", "Al", "N", "Al", "N", "Ga", "N", "Ga", "N", "Al", "N", "Al", "N", "Ga", "N", "Ga", "N", "Al", "Al", "N", "N", "N", "N", "Ga", "Ga", "Al", "Al", "N", "N", "Ga", "N", "N", "Ga", "Pb", "Pb", "Pb", "Pb", "Pb", "Pb", "Pb", "Pb", "Pb"], "cartesian_positions_angstrom": [[1.19, 7.153, -16.957], [1.163, 3.75, -16.943], [-1.994, 5.461, -16.874], [-0.011, 5.424, -14.217], [-0.001, 8.675, -13.783], [0.007, 2.09, -13.561], [0.001, 3.17, -11.364], [-0.0, 8.346, -11.348], [-0.0, 5.015, -11.255], [-0.0, 10.166, -11.153], [1.559, 7.651, -10.484], [-1.559, 7.65, -10.482], [1.549, 5.69, -10.434], [-1.55, 5.69, -10.433], [-1.574, 3.206, -8.648], [1.573, 3.206, -8.647], [1.565, 5.094, -8.582], [-1.564, 5.093, -8.582], [-0.0, 0.579, -7.724], [-0.0, 5.68, -7.711], [-0.0, 2.546, -7.726], [-0.0, 7.648, -7.721], [0.001, 5.103, -5.885], [-0.0, 3.208, -5.914], [0.0, 0.007, -5.888], [-0.0, 8.309, -5.912], [-1.573, 2.55, -4.994], [1.573, 5.681, -4.994], [1.573, 2.55, -4.994], [-1.573, 5.681, -4.994], [1.573, 5.109, -3.178], [1.573, 3.217, -3.178], [-1.573, 5.109, -3.178], [-1.573, 3.217, -3.178], [0.0, 2.55, -2.27], [0.0, 0.584, -2.27], [0.0, 7.647, -2.27], [0.0, 5.681, -2.27], [0.0, 0.012, -0.454], [0.0, 8.314, -0.454], [0.0, 5.109, -0.454], [0.0, 3.217, -0.454], [1.573, 2.55, 0.454], [-1.573, 5.681, 0.454], [-1.573, 2.55, 0.454], [1.573, 5.681, 0.454], [-1.573, 5.109, 2.27], [-1.573, 3.217, 2.27], [1.573, 5.109, 2.27], [1.573, 3.217, 2.27], [0.0, 7.647, 3.178], [0.0, 5.681, 3.178], [0.0, 2.55, 3.178], [0.0, 0.584, 3.178], [0.0, 5.109, 4.994], [0.0, 3.217, 4.994], [0.0, 0.012, 4.994], [0.0, 8.314, 4.994], [-1.572, 2.55, 5.891], [1.572, 5.684, 5.904], [1.573, 2.553, 5.896], [-1.573, 5.687, 5.902], [-1.572, 5.116, 7.705], [1.574, 5.111, 7.711], [-1.572, 3.22, 7.72], [1.573, 3.216, 7.736], [-0.001, 5.683, 8.614], [0.001, 0.586, 8.614], [-0.008, 2.544, 8.608], [0.01, 7.641, 8.607], [-0.015, 5.12, 10.434], [0.016, 10.219, 10.433], [-0.032, 3.229, 10.468], [0.032, 8.327, 10.468], [-1.574, 7.655, 11.241], [-1.573, 5.753, 11.259], [1.571, 5.662, 11.269], [1.572, 7.578, 11.359], [1.606, 4.642, 13.481], [-1.539, 6.018, 13.698], [-1.476, 2.794, 14.245], [0.484, 2.754, 16.902], [0.454, 6.136, 16.952], [-2.724, 4.451, 16.958], [-0.739, 4.45, 19.81], [-0.712, 7.836, 19.84], [-0.762, 1.058, 19.827]]}, "structure_relaxed_in_r2scan": {"lattice_angstrom": [[3.145, 5.098, 0.0], [-3.145, 5.098, 0.0], [0.057, 0.861, 39.454]], "species": ["Pb", "Pb", "Pb", "Pb", "Pb", "Pb", "N", "N", "Al", "Al", "Ga", "Ga", "N", "N", "N", "N", "Al", "Al", "N", "N", "Ga", "Ga", "Al", "N", "Al", "N", "Ga", "N", "Ga", "N", "Al", "N", "Al", "N", "Ga", "N", "Ga", "N", "Al", "N", "Al", "N", "Ga", "N", "Ga", "N", "Al", "N", "Al", "N", "Ga", "N", "Ga", "N", "Al", "N", "Al", "N", "Ga", "N", "Ga", "N", "Al", "Al", "N", "N", "N", "N", "Ga", "Ga", "Al", "Al", "N", "N", "Ga", "N", "N", "Ga", "Pb", "Pb", "Pb", "Pb", "Pb", "Pb", "Pb", "Pb", "Pb"], "cartesian_positions_angstrom": [[1.251, 7.035, -16.835], [1.146, 3.609, -16.862], [-1.998, 5.326, -16.915], [-0.146, 5.414, -14.18], [-0.021, 8.649, -13.822], [-0.016, 2.119, -13.589], [0.001, 3.196, -11.35], [0.001, 8.387, -11.341], [-0.0, 5.048, -11.291], [0.001, 10.215, -11.203], [1.558, 7.678, -10.49], [-1.556, 7.677, -10.491], [1.549, 5.712, -10.425], [-1.548, 5.712, -10.422], [-1.574, 3.218, -8.632], [1.574, 3.219, -8.633], [1.566, 5.11, -8.602], [-1.565, 5.109, -8.601], [-0.0, 0.59, -7.716], [0.0, 5.69, -7.704], [0.0, 2.556, -7.732], [0.0, 7.657, -7.726], [0.0, 5.106, -5.895], [0.0, 3.211, -5.905], [0.0, 0.01, -5.899], [0.0, 8.312, -5.902], [-1.573, 2.55, -4.994], [1.573, 5.681, -4.994], [1.573, 2.55, -4.994], [-1.573, 5.681, -4.994], [1.573, 5.109, -3.178], [1.573, 3.217, -3.178], [-1.573, 5.109, -3.178], [-1.573, 3.217, -3.178], [0.0, 2.55, -2.27], [0.0, 0.584, -2.27], [0.0, 7.647, -2.27], [0.0, 5.681, -2.27], [0.0, 0.012, -0.454], [0.0, 8.314, -0.454], [0.0, 5.109, -0.454], [0.0, 3.217, -0.454], [1.573, 2.55, 0.454], [-1.573, 5.681, 0.454], [-1.573, 2.55, 0.454], [1.573, 5.681, 0.454], [-1.573, 5.109, 2.27], [-1.573, 3.217, 2.27], [1.573, 5.109, 2.27], [1.573, 3.217, 2.27], [0.0, 7.647, 3.178], [0.0, 5.681, 3.178], [0.0, 2.55, 3.178], [0.0, 0.584, 3.178], [0.0, 5.109, 4.994], [0.0, 3.217, 4.994], [0.0, 0.012, 4.994], [0.0, 8.314, 4.994], [-1.573, 2.548, 5.902], [1.573, 5.683, 5.895], [1.573, 2.551, 5.908], [-1.572, 5.687, 5.891], [-1.572, 5.116, 7.711], [1.574, 5.11, 7.718], [-1.571, 3.218, 7.714], [1.575, 3.214, 7.73], [-0.0, 5.689, 8.6], [0.002, 0.59, 8.6], [-0.007, 2.545, 8.627], [0.012, 7.643, 8.63], [-0.013, 5.125, 10.437], [0.016, 10.223, 10.438], [-0.029, 3.234, 10.456], [0.038, 8.332, 10.462], [-1.57, 7.66, 11.269], [-1.571, 5.76, 11.249], [1.573, 5.671, 11.25], [1.579, 7.59, 11.392], [1.607, 4.628, 13.475], [-1.539, 5.96, 13.724], [-1.39, 2.747, 14.226], [0.456, 2.753, 16.918], [0.338, 6.138, 16.92], [-2.765, 4.478, 16.906], [-0.767, 4.448, 19.718], [-0.656, 7.846, 19.786], [-0.839, 1.04, 19.728]]}}, {"contact_face": "(311)", "contact_strains_percent": [2.8, 0.5], "area_angstrom2": 64.1, "formula": "Al36Ga36N72Pb28", "electron_barrier_eV": 2.02, "hole_barrier_eV": 2.16, "interface_energy_J_per_m2": 1.81, "rough_electron_barrier_at_the_opposite_face_eV": 1.71, "k_mesh": [4, 4, 1], "largest_force_eV_per_angstrom": 0.101, "relaxation_settled": true, "thickest_mixed_layer_angstrom": 0.0, "contact_atoms": 28, "contact_atoms_over_3.6_angstrom_from_the_semiconductors": 17, "structure_from_the_learned_potential": {"lattice_angstrom": [[-6.291, 0.0, 0.0], [-3.145, -10.195, 0.0], [2.328, 4.498, 39.067]], "species": ["Pb", "Pb", "Pb", "Pb", "Pb", "Pb", "Pb", "Pb", "Pb", "N", "N", "N", "N", "Al", "Al", "Al", "Al", "Ga", "Ga", "Ga", "N", "N", "Ga", "N", "N", "N", "N", "N", "N", "Al", "Al", "Al", "Al", "N", "N", "N", "N", "Ga", "Ga", "Ga", "Ga", "Al", "N", "Al", "N", "Al", "N", "Al", "N", "Ga", "N", "Ga", "N", "Ga", "N", "Ga", "N", "Al", "N", "Al", "N", "Al", "N", "Al", "N", "Ga", "N", "Ga", "N", "Ga", "N", "Ga", "N", "Al", "N", "Al", "N", "Al", "N", "Al", "N", "Ga", "N", "Ga", "N", "Ga", "N", "Ga", "N", "Al", "N", "Al", "N", "Al", "N", "Al", "N", "Ga", "N", "Ga", "N", "Ga", "N", "Ga", "N", "Al", "N", "Al", "N", "Al", "N", "Al", "N", "Ga", "N", "Ga", "N", "Ga", "N", "Ga", "N", "Al", "Al", "Al", "Al", "N", "N", "N", "N", "N", "N", "N", "N", "Ga", "Ga", "Ga", "Ga", "Al", "Al", "Al", "Al", "N", "N", "N", "N", "N", "N", "Ga", "N", "N", "Ga", "Ga", "Ga", "Pb", "Pb", "Pb", "Pb", "Pb", "Pb", "Pb", "Pb", "Pb", "Pb", "Pb", "Pb", "Pb", "Pb", "Pb", "Pb", "Pb", "Pb", "Pb"], "cartesian_positions_angstrom": [[-7.726, -8.204, -16.66], [-2.437, -4.946, -16.595], [-3.815, -1.698, -16.256], [-2.957, -10.103, -14.351], [-6.31, -6.376, -13.8], [-3.188, -6.928, -13.724], [-6.32, -2.977, -13.511], [-3.147, -3.242, -13.452], [-6.076, -9.552, -14.098], [-3.15, -1.925, -11.369], [-6.292, -6.943, -11.367], [-6.293, -1.933, -11.355], [-3.148, -6.952, -11.357], [-6.291, -5.131, -11.11], [-3.141, -0.085, -11.267], [-6.285, -0.085, -11.284], [-3.148, -5.12, -11.167], [-4.726, -7.651, -10.521], [-1.582, -2.541, -10.448], [-4.714, -2.542, -10.448], [-4.709, -9.62, -10.482], [-1.577, -4.495, -10.379], [-7.858, -7.65, -10.523], [-4.718, -4.495, -10.376], [-7.864, -9.618, -10.485], [-1.575, -1.882, -8.633], [-4.719, -1.881, -8.634], [-4.72, -7.001, -8.667], [-7.864, -7.001, -8.668], [-4.715, -5.112, -8.554], [-7.867, -5.112, -8.554], [-1.569, 0.006, -8.606], [-4.718, 0.006, -8.607], [-3.146, -4.517, -7.697], [-6.29, -9.613, -7.735], [-3.144, -9.612, -7.732], [-6.292, -4.518, -7.701], [-3.147, -2.546, -7.712], [-3.146, -7.649, -7.734], [-6.292, -2.547, -7.714], [-6.292, -7.648, -7.733], [-3.145, -5.094, -5.877], [-3.146, -6.986, -5.918], [-6.29, -5.095, -5.878], [-6.291, -6.988, -5.917], [-3.145, -10.185, -5.892], [-6.291, -1.884, -5.908], [-6.29, -10.185, -5.893], [-3.146, -1.882, -5.908], [-4.718, -7.645, -4.994], [-4.718, -9.611, -4.994], [-7.864, -7.645, -4.994], [-7.864, -9.611, -4.994], [-1.573, -2.548, -4.994], [-1.573, -4.514, -4.994], [-4.718, -2.548, -4.994], [-4.718, -4.514, -4.994], [-1.573, -5.086, -3.178], [-7.864, -6.978, -3.178], [-4.718, -5.086, -3.178], [-4.718, -6.978, -3.178], [-7.864, -10.184, -3.178], [-4.718, -1.881, -3.178], [-4.718, -10.184, -3.178], [-1.573, -1.881, -3.178], [-3.145, -7.645, -2.27], [-3.145, -9.611, -2.27], [-6.291, -7.645, -2.27], [-6.291, -9.611, -2.27], [-6.291, -2.548, -2.27], [-6.291, -4.514, -2.27], [-3.145, -2.548, -2.27], [-3.145, -4.514, -2.27], [-6.291, -5.086, -0.454], [-6.291, -6.978, -0.454], [-3.145, -5.086, -0.454], [-3.145, -6.978, -0.454], [-6.291, -10.184, -0.454], [-3.145, -1.881, -0.454], [-3.145, -10.184, -0.454], [-6.291, -1.881, -0.454], [-7.864, -7.645, 0.454], [-7.864, -9.611, 0.454], [-4.718, -7.645, 0.454], [-4.718, -9.611, 0.454], [-4.718, -2.548, 0.454], [-4.718, -4.514, 0.454], [-1.573, -2.548, 0.454], [-1.573, -4.514, 0.454], [-4.718, -5.086, 2.27], [-4.718, -6.978, 2.27], [-1.573, -5.086, 2.27], [-7.864, -6.978, 2.27], [-4.718, -10.184, 2.27], [-1.573, -1.881, 2.27], [-7.864, -10.184, 2.27], [-4.718, -1.881, 2.27], [-6.291, -7.645, 3.178], [-6.291, -9.611, 3.178], [-3.145, -7.645, 3.178], [-3.145, -9.611, 3.178], [-3.145, -2.548, 3.178], [-3.145, -4.514, 3.178], [-6.291, -2.548, 3.178], [-6.291, -4.514, 3.178], [-3.145, -5.086, 4.994], [-3.145, -6.978, 4.994], [-6.291, -5.086, 4.994], [-6.291, -6.978, 4.994], [-3.145, -10.184, 4.994], [-6.291, -1.881, 4.994], [-6.291, -10.184, 4.994], [-3.145, -1.881, 4.994], [-4.718, -7.646, 5.89], [-4.718, -9.61, 5.907], [-7.863, -7.647, 5.885], [-7.864, -9.61, 5.905], [-1.574, -2.543, 5.9], [-1.574, -4.505, 5.898], [-4.716, -2.546, 5.898], [-4.719, -4.508, 5.899], [-4.719, -5.082, 7.7], [-7.865, -5.077, 7.698], [-4.716, 0.011, 7.712], [-1.571, 0.014, 7.717], [-7.863, -6.974, 7.708], [-4.719, -6.98, 7.72], [-4.712, -1.881, 7.739], [-1.574, -1.88, 7.746], [-6.293, -4.502, 8.599], [-3.148, -4.5, 8.603], [-3.141, -9.617, 8.621], [-6.293, -9.621, 8.627], [-3.136, -7.658, 8.587], [-6.3, -7.659, 8.59], [-6.285, -2.546, 8.624], [-3.145, -2.544, 8.64], [-6.301, -5.078, 10.4], [-3.148, -5.076, 10.404], [-6.286, 0.024, 10.447], [-3.143, 0.023, 10.455], [-3.129, -6.962, 10.42], [-6.308, -6.964, 10.425], [-6.276, -1.874, 10.492], [-3.149, -1.877, 10.548], [-4.714, -9.548, 11.248], [-1.582, -4.513, 11.253], [-4.715, -7.642, 11.206], [-7.863, -9.556, 11.286], [-4.729, -4.513, 11.264], [-7.867, -7.628, 11.358], [-1.555, -2.608, 11.354], [-4.729, -2.613, 11.371], [-4.742, -5.656, 13.411], [-7.864, -5.578, 13.438], [-4.648, 0.086, 13.579], [-4.718, -9.332, 13.654], [-6.878, -2.25, 14.041], [-3.766, -2.997, 14.842], [-8.787, -7.979, 15.957], [-5.625, -7.369, 16.829], [-1.34, -0.563, 16.868], [-6.56, -4.111, 16.695], [-3.437, -3.095, 18.287], [-7.588, -9.966, 18.296], [-2.347, -6.275, 18.697], [-5.502, -5.661, 19.736], [-6.58, -2.222, 19.522], [-4.456, -8.972, 19.732], [-7.627, -8.268, 21.242], [-2.306, -4.946, 21.956], [-3.158, -1.375, 21.312]]}, "structure_relaxed_in_r2scan": {"lattice_angstrom": [[-6.291, 0.0, 0.0], [-3.145, -10.195, 0.0], [2.283, 4.482, 38.819]], "species": ["Pb", "Pb", "Pb", "Pb", "Pb", "Pb", "Pb", "Pb", "Pb", "N", "N", "N", "N", "Al", "Al", "Al", "Al", "Ga", "Ga", "Ga", "N", "N", "Ga", "N", "N", "N", "N", "N", "N", "Al", "Al", "Al", "Al", "N", "N", "N", "N", "Ga", "Ga", "Ga", "Ga", "Al", "N", "Al", "N", "Al", "N", "Al", "N", "Ga", "N", "Ga", "N", "Ga", "N", "Ga", "N", "Al", "N", "Al", "N", "Al", "N", "Al", "N", "Ga", "N", "Ga", "N", "Ga", "N", "Ga", "N", "Al", "N", "Al", "N", "Al", "N", "Al", "N", "Ga", "N", "Ga", "N", "Ga", "N", "Ga", "N", "Al", "N", "Al", "N", "Al", "N", "Al", "N", "Ga", "N", "Ga", "N", "Ga", "N", "Ga", "N", "Al", "N", "Al", "N", "Al", "N", "Al", "N", "Ga", "N", "Ga", "N", "Ga", "N", "Ga", "N", "Al", "Al", "Al", "Al", "N", "N", "N", "N", "N", "N", "N", "N", "Ga", "Ga", "Ga", "Ga", "Al", "Al", "Al", "Al", "N", "N", "N", "N", "N", "N", "Ga", "N", "N", "Ga", "Ga", "Ga", "Pb", "Pb", "Pb", "Pb", "Pb", "Pb", "Pb", "Pb", "Pb", "Pb", "Pb", "Pb", "Pb", "Pb", "Pb", "Pb", "Pb", "Pb", "Pb"], "cartesian_positions_angstrom": [[-7.658, -8.327, -16.57], [-2.37, -5.008, -16.544], [-3.791, -1.801, -16.029], [-2.848, -10.1, -14.291], [-6.289, -6.232, -13.919], [-3.198, -6.993, -13.742], [-6.381, -2.952, -13.524], [-3.2, -3.439, -13.499], [-5.926, -9.378, -14.064], [-3.154, -1.913, -11.385], [-6.292, -6.912, -11.38], [-6.303, -1.908, -11.33], [-3.152, -6.938, -11.346], [-6.297, -5.093, -11.163], [-3.141, -0.074, -11.32], [-6.285, -0.065, -11.289], [-3.154, -5.1, -11.193], [-4.736, -7.628, -10.531], [-1.598, -2.526, -10.461], [-4.711, -2.528, -10.469], [-4.716, -9.606, -10.474], [-1.583, -4.484, -10.367], [-7.852, -7.627, -10.542], [-4.722, -4.485, -10.364], [-7.855, -9.604, -10.478], [-1.579, -1.876, -8.62], [-4.719, -1.876, -8.624], [-4.722, -6.995, -8.651], [-7.864, -6.996, -8.656], [-4.721, -5.103, -8.571], [-7.867, -5.103, -8.572], [-1.574, 0.014, -8.625], [-4.716, 0.014, -8.627], [-3.148, -4.513, -7.69], [-6.291, -9.607, -7.725], [-3.145, -9.609, -7.727], [-6.294, -4.512, -7.691], [-3.15, -2.544, -7.719], [-3.146, -7.647, -7.744], [-6.293, -2.543, -7.726], [-6.294, -7.645, -7.738], [-3.146, -5.094, -5.888], [-3.145, -6.989, -5.911], [-6.291, -5.092, -5.888], [-6.291, -6.987, -5.908], [-3.145, -10.185, -5.905], [-6.291, -1.885, -5.902], [-6.291, -10.185, -5.904], [-3.146, -1.884, -5.899], [-4.718, -7.645, -4.994], [-4.718, -9.611, -4.994], [-7.864, -7.645, -4.994], [-7.864, -9.611, -4.994], [-1.573, -2.548, -4.994], [-1.573, -4.514, -4.994], [-4.718, -2.548, -4.994], [-4.718, -4.514, -4.994], [-1.573, -5.086, -3.178], [-7.864, -6.978, -3.178], [-4.718, -5.086, -3.178], [-4.718, -6.978, -3.178], [-7.864, -10.184, -3.178], [-4.718, -1.881, -3.178], [-4.718, -10.184, -3.178], [-1.573, -1.881, -3.178], [-3.145, -7.645, -2.27], [-3.145, -9.611, -2.27], [-6.291, -7.645, -2.27], [-6.291, -9.611, -2.27], [-6.291, -2.548, -2.27], [-6.291, -4.514, -2.27], [-3.145, -2.548, -2.27], [-3.145, -4.514, -2.27], [-6.291, -5.086, -0.454], [-6.291, -6.978, -0.454], [-3.145, -5.086, -0.454], [-3.145, -6.978, -0.454], [-6.291, -10.184, -0.454], [-3.145, -1.881, -0.454], [-3.145, -10.184, -0.454], [-6.291, -1.881, -0.454], [-7.864, -7.645, 0.454], [-7.864, -9.611, 0.454], [-4.718, -7.645, 0.454], [-4.718, -9.611, 0.454], [-4.718, -2.548, 0.454], [-4.718, -4.514, 0.454], [-1.573, -2.548, 0.454], [-1.573, -4.514, 0.454], [-4.718, -5.086, 2.27], [-4.718, -6.978, 2.27], [-1.573, -5.086, 2.27], [-7.864, -6.978, 2.27], [-4.718, -10.184, 2.27], [-1.573, -1.881, 2.27], [-7.864, -10.184, 2.27], [-4.718, -1.881, 2.27], [-6.291, -7.645, 3.178], [-6.291, -9.611, 3.178], [-3.145, -7.645, 3.178], [-3.145, -9.611, 3.178], [-3.145, -2.548, 3.178], [-3.145, -4.514, 3.178], [-6.291, -2.548, 3.178], [-6.291, -4.514, 3.178], [-3.145, -5.086, 4.994], [-3.145, -6.978, 4.994], [-6.291, -5.086, 4.994], [-6.291, -6.978, 4.994], [-3.145, -10.184, 4.994], [-6.291, -1.881, 4.994], [-6.291, -10.184, 4.994], [-3.145, -1.881, 4.994], [-4.718, -7.642, 5.907], [-4.718, -9.605, 5.898], [-7.863, -7.643, 5.901], [-7.863, -9.605, 5.895], [-1.574, -2.542, 5.913], [-1.574, -4.502, 5.891], [-4.717, -2.544, 5.912], [-4.718, -4.505, 5.891], [-4.721, -5.07, 7.712], [-7.867, -5.066, 7.712], [-4.718, 0.024, 7.719], [-1.573, 0.028, 7.725], [-7.863, -6.963, 7.707], [-4.719, -6.97, 7.719], [-4.716, -1.87, 7.732], [-1.576, -1.868, 7.736], [-6.293, -4.485, 8.596], [-3.151, -4.485, 8.599], [-3.141, -9.594, 8.612], [-6.296, -9.595, 8.615], [-3.135, -7.638, 8.617], [-6.302, -7.636, 8.622], [-6.291, -2.531, 8.642], [-3.146, -2.532, 8.654], [-6.306, -5.044, 10.427], [-3.149, -5.046, 10.431], [-6.286, 0.059, 10.459], [-3.149, 0.061, 10.46], [-3.122, -6.936, 10.423], [-6.31, -6.934, 10.434], [-6.288, -1.838, 10.479], [-3.148, -1.841, 10.512], [-4.716, -9.513, 11.242], [-1.584, -4.461, 11.244], [-4.71, -7.61, 11.236], [-7.865, -9.526, 11.299], [-4.73, -4.475, 11.272], [-7.866, -7.597, 11.427], [-1.566, -2.566, 11.377], [-4.729, -2.583, 11.359], [-4.775, -5.738, 13.448], [-7.86, -5.574, 13.482], [-4.599, -0.29, 13.52], [-4.77, -9.359, 13.68], [-7.114, -2.208, 14.096], [-3.738, -3.316, 15.037], [-8.608, -8.076, 15.607], [-5.488, -7.339, 16.725], [-1.17, -0.374, 16.869], [-6.749, -4.127, 16.602], [-3.412, -3.267, 18.291], [-7.391, -10.012, 18.005], [-2.366, -6.519, 18.463], [-5.53, -5.699, 19.546], [-6.546, -2.232, 19.329], [-4.508, -8.935, 19.779], [-7.543, -8.468, 20.999], [-2.345, -5.215, 21.763], [-3.124, -1.553, 21.164]]}}, {"contact_face": "(311)", "contact_strains_percent": [2.8, 0.5], "area_angstrom2": 64.1, "formula": "Al36Ga36N72Pb27", "electron_barrier_eV": 1.87, "hole_barrier_eV": 2.31, "interface_energy_J_per_m2": 1.84, "rough_electron_barrier_at_the_opposite_face_eV": 1.54, "k_mesh": [4, 4, 1], "largest_force_eV_per_angstrom": 0.097, "relaxation_settled": true, "thickest_mixed_layer_angstrom": 0.0, "contact_atoms": 27, "contact_atoms_over_3.6_angstrom_from_the_semiconductors": 18, "structure_from_the_learned_potential": {"lattice_angstrom": [[-6.291, 0.0, 0.0], [-3.145, -10.195, 0.0], [-1.08, -3.193, 38.773]], "species": ["Pb", "Pb", "Pb", "Pb", "Pb", "Pb", "Pb", "Pb", "Pb", "N", "N", "N", "N", "Al", "Al", "Al", "Al", "Ga", "Ga", "N", "N", "Ga", "Ga", "N", "N", "N", "N", "N", "N", "Al", "Al", "Al", "Al", "N", "N", "N", "N", "Ga", "Ga", "Ga", "Ga", "Al", "N", "Al", "N", "Al", "N", "Al", "N", "Ga", "N", "Ga", "N", "Ga", "N", "Ga", "N", "Al", "N", "Al", "N", "Al", "N", "Al", "N", "Ga", "N", "Ga", "N", "Ga", "N", "Ga", "N", "Al", "N", "Al", "N", "Al", "N", "Al", "N", "Ga", "N", "Ga", "N", "Ga", "N", "Ga", "N", "Al", "N", "Al", "N", "Al", "N", "Al", "N", "Ga", "N", "Ga", "N", "Ga", "N", "Ga", "N", "Al", "N", "Al", "N", "Al", "N", "Al", "N", "Ga", "N", "Ga", "N", "Ga", "N", "Ga", "N", "Al", "Al", "Al", "Al", "N", "N", "N", "N", "N", "N", "N", "N", "Ga", "Ga", "Ga", "Ga", "Al", "Al", "Al", "Al", "N", "N", "N", "N", "N", "N", "N", "N", "Ga", "Ga", "Ga", "Ga", "Pb", "Pb", "Pb", "Pb", "Pb", "Pb", "Pb", "Pb", "Pb", "Pb", "Pb", "Pb", "Pb", "Pb", "Pb", "Pb", "Pb", "Pb"], "cartesian_positions_angstrom": [[-1.335, -3.231, -16.67], [-5.579, -9.824, -16.579], [-6.421, -6.336, -15.963], [-5.743, -0.669, -15.218], [-3.494, -5.126, -14.588], [-3.057, -2.019, -13.704], [-6.323, -8.345, -13.44], [-6.272, -3.271, -13.491], [-3.171, -8.03, -13.489], [-6.289, -1.887, -11.4], [-6.29, -7.001, -11.377], [-3.146, -1.857, -11.347], [-3.144, -7.007, -11.333], [-6.292, -5.164, -11.25], [-6.289, -0.054, -11.222], [-3.153, -5.169, -11.274], [-3.145, -0.022, -11.184], [-4.722, -2.543, -10.49], [-1.567, -2.545, -10.491], [-1.588, -4.515, -10.468], [-4.712, -4.514, -10.459], [-7.857, -7.641, -10.454], [-4.724, -7.643, -10.454], [-7.875, -9.605, -10.41], [-4.705, -9.607, -10.41], [-4.719, -1.897, -8.653], [-1.571, -1.899, -8.654], [-7.862, -6.984, -8.635], [-4.72, -6.985, -8.636], [-7.868, -5.097, -8.6], [-4.715, -5.098, -8.596], [-4.722, -0.009, -8.572], [-1.567, -0.01, -8.572], [-6.292, -4.518, -7.73], [-3.146, -4.516, -7.724], [-6.29, -9.616, -7.713], [-3.145, -9.615, -7.706], [-3.145, -2.551, -7.726], [-6.291, -2.554, -7.725], [-3.145, -7.647, -7.716], [-6.291, -7.647, -7.714], [-3.145, -5.09, -5.888], [-3.146, -6.982, -5.91], [-6.291, -5.089, -5.89], [-6.291, -6.982, -5.909], [-3.145, -10.191, -5.88], [-6.291, -1.889, -5.915], [-6.29, -10.19, -5.883], [-3.146, -1.888, -5.916], [-4.718, -7.645, -4.994], [-4.718, -9.611, -4.994], [-7.864, -7.645, -4.994], [-7.864, -9.611, -4.994], [-1.573, -2.548, -4.994], [-1.573, -4.514, -4.994], [-4.718, -2.548, -4.994], [-4.718, -4.514, -4.994], [-1.573, -5.086, -3.178], [-7.864, -6.978, -3.178], [-4.718, -5.086, -3.178], [-4.718, -6.978, -3.178], [-7.864, -10.184, -3.178], [-4.718, -1.881, -3.178], [-4.718, -10.184, -3.178], [-1.573, -1.881, -3.178], [-3.145, -7.645, -2.27], [-3.145, -9.611, -2.27], [-6.291, -7.645, -2.27], [-6.291, -9.611, -2.27], [-6.291, -2.548, -2.27], [-6.291, -4.514, -2.27], [-3.145, -2.548, -2.27], [-3.145, -4.514, -2.27], [-6.291, -5.086, -0.454], [-6.291, -6.978, -0.454], [-3.145, -5.086, -0.454], [-3.145, -6.978, -0.454], [-6.291, -10.184, -0.454], [-3.145, -1.881, -0.454], [-3.145, -10.184, -0.454], [-6.291, -1.881, -0.454], [-7.864, -7.645, 0.454], [-7.864, -9.611, 0.454], [-4.718, -7.645, 0.454], [-4.718, -9.611, 0.454], [-4.718, -2.548, 0.454], [-4.718, -4.514, 0.454], [-1.573, -2.548, 0.454], [-1.573, -4.514, 0.454], [-4.718, -5.086, 2.27], [-4.718, -6.978, 2.27], [-1.573, -5.086, 2.27], [-7.864, -6.978, 2.27], [-4.718, -10.184, 2.27], [-1.573, -1.881, 2.27], [-7.864, -10.184, 2.27], [-4.718, -1.881, 2.27], [-6.291, -7.645, 3.178], [-6.291, -9.611, 3.178], [-3.145, -7.645, 3.178], [-3.145, -9.611, 3.178], [-3.145, -2.548, 3.178], [-3.145, -4.514, 3.178], [-6.291, -2.548, 3.178], [-6.291, -4.514, 3.178], [-3.145, -5.086, 4.994], [-3.145, -6.978, 4.994], [-6.291, -5.086, 4.994], [-6.291, -6.978, 4.994], [-3.145, -10.184, 4.994], [-6.291, -1.881, 4.994], [-6.291, -10.184, 4.994], [-3.145, -1.881, 4.994], [-4.718, -7.644, 5.895], [-4.718, -9.608, 5.902], [-7.864, -7.644, 5.896], [-7.864, -9.607, 5.902], [-1.572, -2.546, 5.894], [-1.573, -4.509, 5.902], [-4.718, -2.546, 5.894], [-4.719, -4.509, 5.9], [-4.717, -5.084, 7.704], [-7.862, -5.083, 7.706], [-1.572, 0.016, 7.707], [-4.718, 0.016, 7.707], [-4.716, -6.978, 7.727], [-7.864, -6.977, 7.728], [-4.719, -1.879, 7.726], [-1.572, -1.879, 7.728], [-3.146, -4.509, 8.609], [-6.289, -4.509, 8.612], [-6.292, -9.608, 8.611], [-3.146, -9.607, 8.614], [-6.289, -7.649, 8.615], [-3.145, -7.648, 8.618], [-6.29, -2.551, 8.612], [-3.146, -2.551, 8.611], [-3.144, -5.075, 10.418], [-6.288, -5.08, 10.423], [-3.146, 0.032, 10.423], [-6.293, 0.034, 10.427], [-6.288, -6.975, 10.462], [-3.146, -6.972, 10.473], [-6.289, -1.868, 10.467], [-3.15, -1.871, 10.468], [-1.572, -4.478, 11.264], [-4.715, -4.488, 11.282], [-7.864, -9.577, 11.284], [-4.723, -9.579, 11.285], [-7.858, -7.665, 11.35], [-1.571, -2.578, 11.324], [-4.72, -7.666, 11.363], [-4.721, -2.58, 11.336], [-7.882, -5.599, 13.41], [-4.686, -5.587, 13.422], [-1.594, -0.537, 13.413], [-4.707, -0.505, 13.414], [-6.176, -3.26, 14.967], [-3.233, -8.408, 15.035], [-2.835, -2.552, 16.481], [-6.426, -9.374, 16.182], [-7.509, -6.003, 16.78], [-5.571, -3.611, 18.176], [-4.481, -7.0, 17.979], [-0.254, -0.276, 17.711], [-3.416, -0.987, 19.355], [-2.429, -4.356, 19.372], [-7.639, -8.022, 19.418], [-4.533, -8.864, 20.86], [-0.244, -1.788, 20.866], [-5.463, -5.477, 21.002]]}, "structure_relaxed_in_r2scan": {"lattice_angstrom": [[-6.291, 0.0, 0.0], [-3.145, -10.195, 0.0], [-1.008, -3.153, 38.559]], "species": ["Pb", "Pb", "Pb", "Pb", "Pb", "Pb", "Pb", "Pb", "Pb", "N", "N", "N", "N", "Al", "Al", "Al", "Al", "Ga", "Ga", "N", "N", "Ga", "Ga", "N", "N", "N", "N", "N", "N", "Al", "Al", "Al", "Al", "N", "N", "N", "N", "Ga", "Ga", "Ga", "Ga", "Al", "N", "Al", "N", "Al", "N", "Al", "N", "Ga", "N", "Ga", "N", "Ga", "N", "Ga", "N", "Al", "N", "Al", "N", "Al", "N", "Al", "N", "Ga", "N", "Ga", "N", "Ga", "N", "Ga", "N", "Al", "N", "Al", "N", "Al", "N", "Al", "N", "Ga", "N", "Ga", "N", "Ga", "N", "Ga", "N", "Al", "N", "Al", "N", "Al", "N", "Al", "N", "Ga", "N", "Ga", "N", "Ga", "N", "Ga", "N", "Al", "N", "Al", "N", "Al", "N", "Al", "N", "Ga", "N", "Ga", "N", "Ga", "N", "Ga", "N", "Al", "Al", "Al", "Al", "N", "N", "N", "N", "N", "N", "N", "N", "Ga", "Ga", "Ga", "Ga", "Al", "Al", "Al", "Al", "N", "N", "N", "N", "N", "N", "N", "N", "Ga", "Ga", "Ga", "Ga", "Pb", "Pb", "Pb", "Pb", "Pb", "Pb", "Pb", "Pb", "Pb", "Pb", "Pb", "Pb", "Pb", "Pb", "Pb", "Pb", "Pb", "Pb"], "cartesian_positions_angstrom": [[-1.363, -3.172, -16.603], [-5.479, -9.822, -16.464], [-6.413, -6.38, -16.049], [-5.779, -0.623, -14.939], [-3.299, -4.968, -14.418], [-3.017, -1.942, -13.693], [-6.384, -8.371, -13.508], [-6.271, -3.504, -13.697], [-3.234, -7.909, -13.536], [-6.291, -1.869, -11.36], [-6.292, -6.988, -11.386], [-3.142, -1.832, -11.333], [-3.149, -6.992, -11.32], [-6.299, -5.148, -11.289], [-6.289, -0.063, -11.198], [-3.151, -5.147, -11.303], [-3.142, 0.005, -11.208], [-4.729, -2.534, -10.508], [-1.559, -2.535, -10.5], [-1.584, -4.509, -10.455], [-4.72, -4.509, -10.459], [-7.856, -7.621, -10.47], [-4.732, -7.622, -10.468], [-7.87, -9.589, -10.404], [-4.707, -9.589, -10.402], [-4.717, -1.894, -8.641], [-1.573, -1.893, -8.638], [-7.862, -6.982, -8.627], [-4.722, -6.981, -8.626], [-7.87, -5.09, -8.616], [-4.717, -5.089, -8.617], [-4.72, -0.004, -8.584], [-1.569, -0.004, -8.582], [-6.293, -4.513, -7.726], [-3.148, -4.514, -7.717], [-6.291, -9.608, -7.707], [-3.144, -9.609, -7.701], [-3.146, -2.55, -7.731], [-6.29, -2.549, -7.731], [-3.146, -7.641, -7.724], [-6.292, -7.64, -7.718], [-3.146, -5.089, -5.899], [-3.146, -6.984, -5.904], [-6.291, -5.086, -5.902], [-6.291, -6.982, -5.901], [-3.145, -10.189, -5.89], [-6.291, -1.888, -5.907], [-6.291, -10.19, -5.892], [-3.146, -1.888, -5.907], [-4.718, -7.645, -4.994], [-4.718, -9.611, -4.994], [-7.864, -7.645, -4.994], [-7.864, -9.611, -4.994], [-1.573, -2.548, -4.994], [-1.573, -4.514, -4.994], [-4.718, -2.548, -4.994], [-4.718, -4.514, -4.994], [-1.573, -5.086, -3.178], [-7.864, -6.978, -3.178], [-4.718, -5.086, -3.178], [-4.718, -6.978, -3.178], [-7.864, -10.184, -3.178], [-4.718, -1.881, -3.178], [-4.718, -10.184, -3.178], [-1.573, -1.881, -3.178], [-3.145, -7.645, -2.27], [-3.145, -9.611, -2.27], [-6.291, -7.645, -2.27], [-6.291, -9.611, -2.27], [-6.291, -2.548, -2.27], [-6.291, -4.514, -2.27], [-3.145, -2.548, -2.27], [-3.145, -4.514, -2.27], [-6.291, -5.086, -0.454], [-6.291, -6.978, -0.454], [-3.145, -5.086, -0.454], [-3.145, -6.978, -0.454], [-6.291, -10.184, -0.454], [-3.145, -1.881, -0.454], [-3.145, -10.184, -0.454], [-6.291, -1.881, -0.454], [-7.864, -7.645, 0.454], [-7.864, -9.611, 0.454], [-4.718, -7.645, 0.454], [-4.718, -9.611, 0.454], [-4.718, -2.548, 0.454], [-4.718, -4.514, 0.454], [-1.573, -2.548, 0.454], [-1.573, -4.514, 0.454], [-4.718, -5.086, 2.27], [-4.718, -6.978, 2.27], [-1.573, -5.086, 2.27], [-7.864, -6.978, 2.27], [-4.718, -10.184, 2.27], [-1.573, -1.881, 2.27], [-7.864, -10.184, 2.27], [-4.718, -1.881, 2.27], [-6.291, -7.645, 3.178], [-6.291, -9.611, 3.178], [-3.145, -7.645, 3.178], [-3.145, -9.611, 3.178], [-3.145, -2.548, 3.178], [-3.145, -4.514, 3.178], [-6.291, -2.548, 3.178], [-6.291, -4.514, 3.178], [-3.145, -5.086, 4.994], [-3.145, -6.978, 4.994], [-6.291, -5.086, 4.994], [-6.291, -6.978, 4.994], [-3.145, -10.184, 4.994], [-6.291, -1.881, 4.994], [-6.291, -10.184, 4.994], [-3.145, -1.881, 4.994], [-4.717, -7.644, 5.904], [-4.718, -9.606, 5.895], [-7.865, -7.644, 5.905], [-7.864, -9.606, 5.896], [-1.573, -2.547, 5.903], [-1.573, -4.508, 5.895], [-4.718, -2.547, 5.903], [-4.718, -4.508, 5.894], [-4.718, -5.084, 7.708], [-7.863, -5.084, 7.71], [-1.573, 0.017, 7.71], [-4.719, 0.017, 7.711], [-4.715, -6.979, 7.725], [-7.868, -6.979, 7.725], [-4.717, -1.88, 7.723], [-1.575, -1.88, 7.724], [-3.146, -4.506, 8.6], [-6.289, -4.508, 8.6], [-6.291, -9.606, 8.602], [-3.147, -9.601, 8.605], [-6.292, -7.648, 8.625], [-3.146, -7.644, 8.643], [-6.291, -2.551, 8.622], [-3.147, -2.55, 8.63], [-3.144, -5.064, 10.427], [-6.289, -5.074, 10.428], [-3.144, 0.042, 10.43], [-6.294, 0.044, 10.434], [-6.293, -6.97, 10.443], [-3.148, -6.96, 10.482], [-6.292, -1.857, 10.447], [-3.149, -1.86, 10.468], [-1.57, -4.464, 11.248], [-4.716, -4.475, 11.263], [-7.864, -9.561, 11.264], [-4.72, -9.568, 11.281], [-7.852, -7.655, 11.385], [-1.566, -2.572, 11.341], [-4.736, -7.661, 11.38], [-4.731, -2.576, 11.341], [-7.899, -5.596, 13.418], [-4.679, -5.618, 13.417], [-1.594, -0.578, 13.42], [-4.64, -0.518, 13.392], [-6.08, -3.224, 14.774], [-3.153, -8.47, 14.876], [-2.754, -2.797, 16.398], [-6.348, -9.609, 16.222], [-7.424, -6.085, 16.613], [-5.612, -3.592, 18.009], [-4.443, -7.052, 17.842], [-0.191, -0.219, 17.811], [-3.372, -0.972, 19.382], [-2.414, -4.381, 19.215], [-7.494, -7.862, 19.325], [-4.426, -8.738, 20.81], [-0.202, -1.72, 20.788], [-5.444, -5.237, 20.832]]}}, {"contact_face": "(100)", "contact_strains_percent": [2.0, -5.6], "area_angstrom2": 48.1, "formula": "Al27Ga27N54Pb24", "electron_barrier_eV": 2.11, "hole_barrier_eV": 2.07, "interface_energy_J_per_m2": 1.81, "rough_electron_barrier_at_the_opposite_face_eV": 1.62, "k_mesh": [6, 4, 1], "largest_force_eV_per_angstrom": 0.112, "relaxation_settled": true, "thickest_mixed_layer_angstrom": 0.0, "contact_atoms": 24, "contact_atoms_over_3.6_angstrom_from_the_semiconductors": 16, "structure_from_the_learned_potential": {"lattice_angstrom": [[0.0, 5.098, 0.0], [-9.436, 0.0, 0.0], [-3.145, -0.16, 41.177]], "species": ["Pb", "Pb", "Pb", "Pb", "Pb", "Pb", "Pb", "Pb", "N", "N", "N", "Al", "Al", "Al", "N", "N", "Ga", "Ga", "Ga", "N", "N", "N", "N", "Al", "Al", "Al", "N", "N", "N", "Ga", "Ga", "Ga", "Al", "N", "Al", "N", "Al", "N", "Ga", "N", "Ga", "N", "Ga", "N", "Al", "N", "Al", "N", "Al", "N", "Ga", "N", "Ga", "N", "Ga", "N", "Al", "N", "Al", "N", "Al", "N", "Ga", "N", "Ga", "N", "Ga", "N", "Al", "N", "Al", "N", "Al", "N", "Ga", "N", "Ga", "N", "Ga", "N", "Al", "N", "Al", "N", "Al", "N", "Ga", "N", "Ga", "N", "Ga", "N", "Al", "Al", "Al", "N", "N", "N", "N", "N", "N", "Ga", "Ga", "Ga", "Al", "Al", "Al", "N", "N", "N", "N", "N", "N", "Ga", "Ga", "Ga", "Pb", "Pb", "Pb", "Pb", "Pb", "Pb", "Pb", "Pb", "Pb", "Pb", "Pb", "Pb", "Pb", "Pb", "Pb", "Pb"], "cartesian_positions_angstrom": [[-1.588, 2.639, -16.845], [-4.021, 0.1, -16.689], [-8.575, 0.098, -16.689], [-6.299, 2.676, -16.62], [-1.581, 0.361, -14.131], [-3.413, 2.874, -13.672], [-9.175, 2.871, -13.671], [-6.294, 1.81, -13.426], [-6.291, 3.178, -11.401], [-3.159, 3.222, -11.334], [-9.424, 3.222, -11.335], [-6.291, 5.032, -11.285], [-0.016, 5.054, -11.209], [-3.129, 5.054, -11.21], [-7.867, 0.579, -10.445], [-4.715, 0.579, -10.445], [-1.573, 2.557, -10.485], [-4.731, 2.544, -10.466], [-7.851, 2.544, -10.465], [-1.573, 0.605, -10.418], [-1.573, 3.207, -8.651], [-7.86, 3.202, -8.643], [-4.723, 3.202, -8.644], [-7.862, 5.091, -8.591], [-4.719, 5.091, -8.591], [-1.572, 5.094, -8.572], [-6.291, 0.579, -7.722], [-9.433, 0.581, -7.718], [-3.149, 0.581, -7.718], [-9.436, 2.548, -7.722], [-3.146, 2.548, -7.722], [-6.291, 2.545, -7.714], [-6.29, 0.006, -5.886], [-6.291, 3.211, -5.911], [-3.146, 0.006, -5.885], [-3.146, 3.211, -5.914], [-9.435, 0.006, -5.885], [-9.437, 3.211, -5.914], [-7.864, 2.55, -4.994], [-7.864, 0.584, -4.994], [-4.718, 2.55, -4.994], [-4.718, 0.584, -4.994], [-1.573, 2.55, -4.994], [-1.573, 0.584, -4.994], [-4.718, 0.012, -3.178], [-4.718, 3.217, -3.178], [-1.573, 0.012, -3.178], [-1.573, 3.217, -3.178], [-7.864, 0.012, -3.178], [-7.864, 3.217, -3.178], [-6.291, 2.55, -2.27], [-6.291, 0.584, -2.27], [-3.145, 2.55, -2.27], [-3.145, 0.584, -2.27], [-9.436, 2.55, -2.27], [-9.436, 0.584, -2.27], [-3.145, 0.012, -0.454], [-3.145, 3.217, -0.454], [-9.436, 0.012, -0.454], [-9.436, 3.217, -0.454], [-6.291, 0.012, -0.454], [-6.291, 3.217, -0.454], [-4.718, 2.55, 0.454], [-4.718, 0.584, 0.454], [-1.573, 2.55, 0.454], [-1.573, 0.584, 0.454], [-7.864, 2.55, 0.454], [-7.864, 0.584, 0.454], [-1.573, 0.012, 2.27], [-1.573, 3.217, 2.27], [-7.864, 0.012, 2.27], [-7.864, 3.217, 2.27], [-4.718, 0.012, 2.27], [-4.718, 3.217, 2.27], [-3.145, 2.55, 3.178], [-3.145, 0.584, 3.178], [-9.436, 2.55, 3.178], [-9.436, 0.584, 3.178], [-6.291, 2.55, 3.178], [-6.291, 0.584, 3.178], [-9.436, 0.012, 4.994], [-9.436, 3.217, 4.994], [-6.291, 0.012, 4.994], [-6.291, 3.217, 4.994], [-3.145, 0.012, 4.994], [-3.145, 3.217, 4.994], [-1.574, 2.552, 5.894], [-1.574, 0.588, 5.902], [-7.862, 2.552, 5.894], [-7.863, 0.588, 5.902], [-4.718, 2.551, 5.897], [-4.718, 0.588, 5.901], [-4.718, 5.111, 7.703], [-1.575, 5.113, 7.705], [-7.86, 5.113, 7.705], [-1.576, 3.218, 7.728], [-7.859, 3.219, 7.728], [-4.718, 3.216, 7.734], [-0.0, 0.592, 8.606], [-3.15, 0.585, 8.61], [-6.286, 0.585, 8.61], [0.001, 2.55, 8.601], [-3.147, 2.544, 8.624], [-6.288, 2.544, 8.624], [0.0, 5.129, 10.417], [-3.157, 5.115, 10.418], [-6.278, 5.115, 10.418], [0.001, 3.242, 10.454], [-3.144, 3.22, 10.483], [-6.291, 3.22, 10.484], [-1.58, 0.633, 11.234], [-7.857, 0.632, 11.233], [-4.718, 0.588, 11.304], [-7.878, 2.545, 11.318], [-1.557, 2.546, 11.318], [-4.717, 2.507, 11.405], [-4.719, 4.44, 13.396], [-7.686, 0.105, 13.512], [-1.754, 0.105, 13.514], [-0.004, 2.674, 14.231], [-4.724, -0.051, 16.731], [-6.992, 2.494, 16.806], [-2.458, 2.498, 16.808], [-0.01, -0.07, 16.895], [-4.724, 2.506, 19.346], [-2.404, -0.048, 19.287], [-0.007, 2.52, 19.2], [-7.044, -0.049, 19.284], [-4.726, -0.023, 22.042], [-2.316, 2.51, 21.974], [-0.008, -0.022, 21.919], [-7.139, 2.511, 21.969]]}, "structure_relaxed_in_r2scan": {"lattice_angstrom": [[0.0, 5.098, 0.0], [-9.436, 0.0, 0.0], [-3.147, -0.232, 41.224]], "species": ["Pb", "Pb", "Pb", "Pb", "Pb", "Pb", "Pb", "Pb", "N", "N", "N", "Al", "Al", "Al", "N", "N", "Ga", "Ga", "Ga", "N", "N", "N", "N", "Al", "Al", "Al", "N", "N", "N", "Ga", "Ga", "Ga", "Al", "N", "Al", "N", "Al", "N", "Ga", "N", "Ga", "N", "Ga", "N", "Al", "N", "Al", "N", "Al", "N", "Ga", "N", "Ga", "N", "Ga", "N", "Al", "N", "Al", "N", "Al", "N", "Ga", "N", "Ga", "N", "Ga", "N", "Al", "N", "Al", "N", "Al", "N", "Ga", "N", "Ga", "N", "Ga", "N", "Al", "N", "Al", "N", "Al", "N", "Ga", "N", "Ga", "N", "Ga", "N", "Al", "Al", "Al", "N", "N", "N", "N", "N", "N", "Ga", "Ga", "Ga", "Al", "Al", "Al", "N", "N", "N", "N", "N", "N", "Ga", "Ga", "Ga", "Pb", "Pb", "Pb", "Pb", "Pb", "Pb", "Pb", "Pb", "Pb", "Pb", "Pb", "Pb", "Pb", "Pb", "Pb", "Pb"], "cartesian_positions_angstrom": [[-1.578, 2.468, -16.739], [-4.073, 0.15, -16.692], [-8.519, 0.149, -16.694], [-6.296, 2.657, -16.685], [-1.575, 0.315, -14.125], [-3.392, 2.829, -13.693], [-9.193, 2.828, -13.693], [-6.292, 1.772, -13.489], [-6.291, 3.204, -11.387], [-3.158, 3.248, -11.329], [-9.424, 3.248, -11.329], [-6.291, 5.053, -11.317], [-0.018, 5.086, -11.249], [-3.128, 5.086, -11.249], [-7.869, 0.594, -10.437], [-4.713, 0.594, -10.437], [-1.573, 2.577, -10.492], [-4.736, 2.565, -10.476], [-7.847, 2.565, -10.477], [-1.573, 0.619, -10.402], [-1.573, 3.217, -8.635], [-7.861, 3.211, -8.629], [-4.721, 3.211, -8.629], [-7.864, 5.103, -8.611], [-4.718, 5.103, -8.611], [-1.573, 5.108, -8.588], [-6.291, 0.586, -7.716], [-9.433, 0.588, -7.708], [-3.149, 0.588, -7.708], [-9.436, 2.553, -7.728], [-3.146, 2.553, -7.728], [-6.291, 2.551, -7.722], [-6.291, 0.008, -5.899], [-6.291, 3.212, -5.901], [-3.147, 0.008, -5.895], [-3.145, 3.211, -5.904], [-9.435, 0.008, -5.895], [-9.436, 3.211, -5.904], [-7.864, 2.55, -4.994], [-7.864, 0.584, -4.994], [-4.718, 2.55, -4.994], [-4.718, 0.584, -4.994], [-1.573, 2.55, -4.994], [-1.573, 0.584, -4.994], [-4.718, 0.012, -3.178], [-4.718, 3.217, -3.178], [-1.573, 0.012, -3.178], [-1.573, 3.217, -3.178], [-7.864, 0.012, -3.178], [-7.864, 3.217, -3.178], [-6.291, 2.55, -2.27], [-6.291, 0.584, -2.27], [-3.145, 2.55, -2.27], [-3.145, 0.584, -2.27], [-9.436, 2.55, -2.27], [-9.436, 0.584, -2.27], [-3.145, 0.012, -0.454], [-3.145, 3.217, -0.454], [-9.436, 0.012, -0.454], [-9.436, 3.217, -0.454], [-6.291, 0.012, -0.454], [-6.291, 3.217, -0.454], [-4.718, 2.55, 0.454], [-4.718, 0.584, 0.454], [-1.573, 2.55, 0.454], [-1.573, 0.584, 0.454], [-7.864, 2.55, 0.454], [-7.864, 0.584, 0.454], [-1.573, 0.012, 2.27], [-1.573, 3.217, 2.27], [-7.864, 0.012, 2.27], [-7.864, 3.217, 2.27], [-4.718, 0.012, 2.27], [-4.718, 3.217, 2.27], [-3.145, 2.55, 3.178], [-3.145, 0.584, 3.178], [-9.436, 2.55, 3.178], [-9.436, 0.584, 3.178], [-6.291, 2.55, 3.178], [-6.291, 0.584, 3.178], [-9.436, 0.012, 4.994], [-9.436, 3.217, 4.994], [-6.291, 0.012, 4.994], [-6.291, 3.217, 4.994], [-3.145, 0.012, 4.994], [-3.145, 3.217, 4.994], [-1.574, 2.552, 5.907], [-1.573, 0.59, 5.89], [-7.862, 2.552, 5.907], [-7.863, 0.59, 5.89], [-4.718, 2.552, 5.911], [-4.718, 0.59, 5.89], [-4.718, 5.117, 7.708], [-1.575, 5.118, 7.709], [-7.862, 5.118, 7.709], [-1.577, 3.223, 7.72], [-7.86, 3.223, 7.72], [-4.718, 3.221, 7.728], [-0.0, 0.602, 8.591], [-3.148, 0.597, 8.596], [-6.288, 0.597, 8.595], [-0.0, 2.559, 8.622], [-3.146, 2.556, 8.646], [-6.291, 2.556, 8.646], [-0.001, 5.142, 10.417], [-3.159, 5.133, 10.421], [-6.278, 5.133, 10.42], [-0.001, 3.254, 10.443], [-3.144, 3.238, 10.471], [-6.293, 3.238, 10.47], [-1.579, 0.648, 11.231], [-7.858, 0.649, 11.229], [-4.719, 0.622, 11.28], [-7.876, 2.567, 11.36], [-1.561, 2.566, 11.36], [-4.719, 2.54, 11.442], [-4.723, 4.506, 13.407], [-7.728, -0.036, 13.491], [-1.708, -0.04, 13.494], [0.01, 2.54, 14.23], [-4.724, -0.106, 16.833], [-7.0, 2.486, 16.76], [-2.446, 2.488, 16.757], [-0.006, -0.067, 16.776], [-4.722, 2.395, 19.397], [-2.335, -0.175, 19.207], [-0.006, 2.511, 19.115], [-7.112, -0.176, 19.208], [-4.726, -0.008, 22.152], [-2.399, 2.589, 22.053], [-0.006, 0.15, 21.809], [-7.052, 2.588, 22.054]]}}], "run_times": ["structure search with the learned potential PET-MAD, 4 runs (87 to 172 atoms): 413 to 755 s each on 16 vCPUs (AMD EPYC, Intel Xeon).", "r²SCAN relaxation of a contact's cell in our DFT code, 4 runs (87 to 172 atoms): 106 to 185 s each on 16 vCPUs (AMD EPYC).", "r²SCAN single point of a contact's cell in our DFT code, 2 runs (87 to 132 atoms): 96 to 105 s each on 16 vCPUs (AMD EPYC, Intel Xeon).", "r²SCAN single point of the bulk semiconductor in our DFT code (4 atoms): 4 s on 16 vCPUs (AMD EPYC).", "r²SCAN single points of the bulk references in our DFT code, 2 runs (1 to 4 atoms): 3 to 5 s each on 8 vCPUs (AMD EPYC).", "r²SCAN single points of the bulk references in our DFT code, 3 runs (1 to 4 atoms): 4 to 7 s each on 16 vCPUs (AMD EPYC).", "r²SCAN single point of a contact's cell in our DFT code, 2 runs (171 to 172 atoms): 95 to 222 s each on 32 vCPUs (Intel Xeon)."]}